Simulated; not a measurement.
{"formula": "Ca2Ti7O16", "space_group": "R-3", "property": "barrier to an ion's migration", "of": {"ion": "Ca", "charge": 2, "mechanism": "vacancy", "path": "the easiest"}, "method": {"name": "r²SCAN in a supercell, on paths from nudged elastic bands in the learned potential PET-MAD", "program": "The DFT code, with UPET 0.3.1 and ASE 3.30 for the paths", "known_error": "For doubly charged ions in crystals without moments we have compared only four barriers with measurements, which plain r²SCAN missed by 0.1 to 0.3 eV, three of them too low."}, "notes": ["The barrier is the least energy, above the lowest form of one isolated vacancy, at which the hops that were found join into an endless path. The energy to make the vacancy, its binding to other defects, and zero-point motion are left out.", "The supercell has 100 atoms and repeats every 10.8 Å, with the crystal's lattice held. The vacancy is made by removing Ca²⁺, against a uniform background charge, so no polaron goes with it.", "The potential's own figures and the size corrections come from structures that the learned potential PET-MAD relaxed and DFT didn't. The potential was trained on r²SCAN, and has no notion of charge.", "Each energy has its own size correction, for the strain between the defect and its periodic copies, which the potential finds in a cell of 200 atoms. By a sum over point charges, the charge's interaction with its copies makes the barrier too high by about 0.6 eV divided by the static permittivity, which wasn't calculated.", "The search follows a limited number of forms and hops, and can miss a lower path.", "Fixed settings of the search for hops, unless a run says otherwise: BFGS relaxes the defect's forms to 0.015 eV/Å or for 150 steps, whichever comes first. Each hop is first relaxed halfway along, in up to 5 of the roomiest ways past the atoms in between. Only hops that may bear on a barrier, and a few more, get a band, by one of those ways. Another way gets one only if its middle lies below that band's top, so a lower way can be missed. A band starts with 5 to 9 images between its ends, and has springs of 1 eV/Å² and the improved tangent. FIRE moves it to 0.3 eV/Å or for 25 steps, and then, with its top image climbing and looser limits for the others, to 0.04 eV/Å or for 80 steps. A band that passes a resting place is split there. A top image that hasn't settled is then moved on its own, by BFGS. A hop is given up if its ends relax to other places, if over 0.12 eV/Å is left on its top image, or if an atom jumps over 2.2 Å between images. In a larger cell BFGS relaxes each form and saddle to 0.01 eV/Å or for 110 steps, with a saddle kept from moving along its unstable mode, or along its band if none is found. It counts as lost there if its fastest atom's distance to one of its 4 nearest neighbours changes by over 0.3 Å. Any band still running 120 minutes into the search is stopped, and so is any relaxation at 180 minutes.", "Fixed settings of the denser bands in PET-MAD: up to 12 hops that still have no saddle, and may decide the easiest path or the barrier that was asked for, get such bands from two starts, and keep the lower. Those have 7 to 35 images between their ends, whatever number the run has set, and springs of 5 eV/Å². FIRE moves them whole for up to 250 steps, and only then do their top images climb, by BFGS. They are given up 220 minutes into the search, and in this potential the search's other two limits on time are 180 minutes longer than usual.", "Fixed settings of DFT's correction of a hop: it takes up to 10 quasi-Newton steps, which start from the potential's force constants and move no atom over 0.2 Å. They end once the next is predicted to change the energy by under 0.02 eV, or 0.06 after the last that is allowed, and that change is added. A saddle whose first forces reach 0.15 eV/Å (rms) is also tested by a step off it, if any step is left.", "The remaining notes are on the crystal's structure and ground state.", "The gap in r²SCAN is typically 20 to 30% too narrow, by our tests."], "structure": {"cell": {"a": 6.033, "c": 24.752}, "sites": [["Ca", "6c", 0, 0, 0.3327], ["Ti", "3a", 0, 0, 0], ["Ti", "18f", 0.0006, 0.3767, 0.1157], ["O", "6c", 0, 0, 0.2341], ["O", "6c", 0, 0, 0.428], ["O", "18f", 0.0087, 0.7285, 0.9573], ["O", "18f", 0.0186, 0.7327, 0.1367]], "relaxed_in": "r²SCAN", "starting_structure": "a guess, made by putting other elements into another crystal's structure, and relaxing or resizing it with learned potentials"}, "values": {"barrier_eV": 1.21, "path_crosses_the_crystal": "in the ab plane", "hops_calculated_in_DFT": [{"between": "two Ca sites", "length_Å": 3.48, "direction": "along ⟨1 −1 0⟩", "saddle_above_the_lowest_form_eV": 1.21}], "neighbours_of_the_moving_ion": {"at_the_limiting_saddle": "3 O at 2.17 to 2.38 Å, 3 more O at 2.55 to 2.63 Å and 4 Ti at 2.92 to 3.33 Å", "nearest_other_atom_there": "O at 2.99 Å", "nearest_O_there_had_they_not_moved": "1.76 to 2.44 Å", "nearest_O_when_it_is_on_its_lattice_site": "8 at 2.36 to 2.48 Å"}, "size_correction_in_the_barrier_eV": -0.03, "by_the_learned_potential_alone": {"barrier_eV": 1.14, "energies_along_the_limiting_hop_without_size_correction_eV": [0.0, 0.3, 0.83, 1.17, 0.83, 0.3, 0.01], "limiting_hop_bows_by_Å": 0.3}}, "ground_state": {"method": "r²SCAN", "program": "dft", "energy_above_hull_meV_per_atom": 43, "magnetic_order": "none"}, "notes_on_the_results": {"notes": ["On the potential's vacancy and saddle, r²SCAN found forces of 0.14 eV/Å (rms). Relaxing them in r²SCAN moved atoms by up to 0.12 Å. That took 1 step for the vacancy and 1 step for the saddle.", "No barrier is given for all three directions, since Ca's sites don't join up in all three directions by hops of up to 6.3 Å, the longest that the search follows.", "In the supercell the potential has 1.17 eV for the saddle that limits its own easiest path, and on the same structures, with no atom moved, a second potential, PET-OMat, has 1.14 eV."]}, "run_times": {"this_property": ["The learned potential PET-MAD, relaxations and nudged elastic bands for a vacancy's hops, then single points of the smaller cell in PET-OMat (99 atoms, at least 1 path, minima and saddles relaxed again with 199 atoms): 4.0 min on 16 vCPUs (AMD EPYC).", "The learned potential PET-MAD, finite-difference Hessian to precondition DFT's steps, 2 runs (99 atoms): 90 s to 2.1 min each on 4 vCPUs.", "r²SCAN single point, 4 runs (99 atoms, 1 k-point, charged cell): 24 to 27 s each on 4 vCPUs (AMD EPYC), summing to 1.7 min.", "Together these used 86 vCPU-minutes."]}}